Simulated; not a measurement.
{"formula": "In2NbCl4F2", "space_group": "C2/m", "property": "orbital make-up of the electronic states", "method": {"name": "r²SCAN+rVV10, with Löwdin's projections of the states", "program": "our DFT code", "known_error": "In our tests on 61 crystals, our DFT code and VASP agreed within 0.05 eV on a centre and 1 point on a share nine times in ten, but another choice of orbitals often changes a share by 10 to 60% of itself, and typically moves a centre by 0.1 eV, or by 0.3 for an early metal's d and 0.7 for a metal's p."}, "notes": ["Our DFT code projects the states on free atoms' orbitals, made orthogonal by Löwdin's method, and our own script averages over energy, so counts and shares are approximate.", "A shell's centre is the mean energy of the middle 80% of its filled states, over all its element's atoms, and its marks are the means around their 10% and 90% points. Its count includes its share of the bonds, so a formally empty shell has one too.", "What a shell has below the lowest energy that is counted, as in the 2s bands of N, O and F, is left out, so its count can be short.", "Energies are from the valence-band top, and states are counted down to −12 eV, or −17 for In 5s. A shell may have gaps between its marks, so its centre is a mean and needn't be a level. Weight in a distant band can pull a mark far out, and the centre too.", "The shares of the highest filled and the lowest empty state are means over any states that are degenerate with them. Those within 0.3 eV can differ, since a flatter band nearby can outweigh that state.", "The rest of the states lies in shells that aren't named, such as most elements' outer s, or in no orbital, as between the atoms. Most metals' empty p shells aren't projected on, so their neighbours' counts and shares take in part of that weight.", "These states are calculated without spin–orbit coupling, which would split In 5p.", "The remaining notes are on the crystal's structure and ground state.", "Without a U, the gap in r²SCAN+rVV10 of a compound with moments on an open d shell can be several times too narrow.", "r²SCAN+rVV10 can choose the wrong magnetic order, or give one to a crystal that really has none."], "structure": {"cell": {"a": 10.925, "b": 7.137, "c": 5.439, "beta": 98.75}, "sites": [["In", "4i", 0.3296, 0, 0.7045], ["Nb", "2a", 0, 0, 0], ["Cl", "8j", 0.106, 0.2457, 0.7967], ["F", "4i", 0.1336, 0, 0.2694]], "relaxed_in": "r²SCAN+rVV10", "starting_structure": "a calculated one from the Alexandria database"}, "values": {"filled_shells": {"In 5s": {"electrons_per_atom": 1.9, "centre_eV": -2.93, "lower_mark_eV": -6.0, "upper_mark_eV": -1.6}, "In 5p": {"electrons_per_atom": 0.5, "centre_eV": -4.44, "lower_mark_eV": -6.3, "upper_mark_eV": -2.1}, "Nb 4d": {"electrons_per_atom": 2.9, "centre_eV": -4.52, "lower_mark_eV": -7.2, "upper_mark_eV": -0.2}, "Cl 3p": {"electrons_per_atom": 5.4, "centre_eV": -4.03, "lower_mark_eV": -5.6, "upper_mark_eV": -2.6}, "F 2p": {"electrons_per_atom": 5.5, "centre_eV": -6.2, "lower_mark_eV": -7.6, "upper_mark_eV": -4.8}}, "shares_within_0.3_eV_of_the_valence_band_top_percent": {"Nb 4d": 62, "Cl 3p": 26, "In 5s": 5, "In 5p": 5, "the rest": 2}, "shares_within_0.3_eV_of_the_conduction_band_bottom_percent": {"Nb 4d": 74, "F 2p": 13, "Cl 3p": 7, "In 5p": 3, "the rest": 3}, "shares_of_the_highest_filled_state_percent": {"Nb 4d": 56, "Cl 3p": 30, "In 5s": 8, "In 5p": 3, "the rest": 2}, "shares_of_the_lowest_empty_state_percent": {"Nb 4d": 75, "F 2p": 13, "Cl 3p": 6, "In 5p": 3, "the rest": 3}}, "ground_state": {"method": "r²SCAN+rVV10", "program": "our DFT code", "energy_above_hull_meV_per_atom": 22, "magnetic_order": "antiferromagnetic"}, "run_times": {"this_property": ["Our DFT code, r²SCAN+rVV10 single point with density of states (18 atoms, 60 k-points, 560-point k-mesh for the density of states, spin-polarised): 3.5 min on 16 vCPUs (Intel Xeon)."]}}